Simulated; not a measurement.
{"material": "amorphous Hf₈₄Mg₁₆ oxynitride with 49% N", "nominal_atomic_percent": {"Hf": 33.9, "Mg": 6.46, "N": 29.23, "O": 30.42}, "how_its_cells_were_made": "The learned potential PET-MAD-S 1.6 cooled 6 melts of about 100 atoms (starting temperature 4300 to 4500 K) at 95 to 290 K/ps, with its pressure corrected to DFT's, to 45% of their starting temperature, and then to 300 K in a few ps. VASP, in r²SCAN+rVV10 without spin, then relaxed each glass's atoms and volume at 0 K. Springs kept the hot anions from pairing. So fast a quench leaves more disorder than a real glass has, and the composition may really crystallise or unmix.", "cell": "Number 1 of 6. One cell's values scatter about the glass's.", "atoms_in_the_cell": {"Hf": 35, "Mg": 6, "N": 30, "O": 31}, "structure": {"method": "A learned potential's quench, last relaxed in r²SCAN+rVV10 by our DFT code.", "cubic_cell_side_angstrom": 10.858, "positions_angstrom": {"Hf": [[5.68, 8.27, 0.85], [3.48, 2.66, 1.93], [9.37, 3.98, 9.64], [6.57, 10.64, 9.58], [6.06, 0.14, 6.15], [6.38, 2.44, 3.65], [0.73, 10.46, 1.87], [9.47, 0.8, 9.1], [2.81, 7.67, 2.25], [9.09, 2.61, 6.39], [0.55, 10.34, 6.17], [0.95, 6.7, 7.78], [10.74, 7.9, 3.69], [0.67, 2.14, 4.24], [0.61, 4.48, 1.75], [3.98, 1.14, 8.87], [8.53, 9.65, 0.91], [7.43, 7.95, 3.97], [2.14, 5.32, 4.62], [3.27, 10.26, 3.99], [8.67, 9.03, 6.89], [3.65, 8.87, 7.44], [8.99, 10.77, 4.06], [3.68, 2.43, 5.42], [3.91, 5.53, 7.37], [8.2, 5.14, 1.83], [9.77, 4.98, 4.49], [3.58, 5.14, 10.52], [1.16, 3.68, 7.5], [0.99, 9.54, 9.42], [1.24, 2.11, 10.23], [4.99, 5.32, 2.59], [8.31, 7.08, 10.03], [6.29, 3.5, 8.2], [8.59, 5.88, 7.3]], "Mg": [[3.45, 10.48, 0.83], [0.26, 7.14, 0.39], [5.93, 10.67, 2.67], [9.15, 2.16, 1.54], [6.17, 2.68, 0.43], [6.63, 5.28, 5.08]], "N": [[0.93, 6.51, 2.18], [9.88, 9.51, 2.56], [10.68, 2.44, 8.67], [7.05, 9.06, 2.21], [8.33, 4.41, 5.78], [10.05, 9.07, 5.33], [3.47, 6.29, 3.58], [1.62, 9.13, 3.6], [7.18, 8.74, 10.28], [10.4, 10.26, 7.97], [8.94, 6.64, 3.39], [0.26, 0.32, 10.63], [9.26, 7.58, 8.22], [10.41, 5.05, 7.95], [4.65, 4.03, 0.97], [2.22, 5.25, 8.61], [0.06, 3.52, 5.63], [9.77, 3.94, 2.77], [2.12, 0.98, 5.26], [5.78, 1.86, 9.48], [8.19, 0.52, 10.72], [7.4, 9.85, 5.12], [1.79, 3.62, 3.18], [4.25, 9.31, 2.42], [6.86, 4.32, 3.1], [4.44, 3.38, 3.74], [7.68, 5.16, 8.92], [2.8, 4.07, 6.14], [4.11, 6.76, 0.86], [10.06, 0.98, 5.41]], "O": [[7.73, 10.69, 7.82], [9.71, 5.66, 0.14], [5.6, 4.61, 6.59], [2.81, 10.22, 8.93], [10.56, 1.21, 2.68], [4.83, 1.91, 7.0], [7.8, 1.09, 2.86], [2.42, 2.32, 8.49], [0.37, 6.34, 5.1], [4.26, 9.56, 5.68], [5.38, 1.6, 1.93], [4.56, 7.33, 8.14], [5.14, 10.34, 7.95], [3.15, 1.41, 10.83], [5.99, 6.71, 3.88], [7.69, 7.29, 6.02], [5.0, 10.02, 10.71], [1.57, 8.84, 7.29], [9.75, 8.38, 10.84], [6.99, 6.47, 0.88], [1.12, 7.53, 9.56], [2.49, 0.71, 2.41], [8.23, 2.57, 8.29], [5.07, 0.79, 4.42], [1.82, 9.17, 0.67], [7.99, 3.51, 0.47], [4.83, 4.58, 9.07], [2.61, 6.76, 6.38], [2.12, 3.82, 0.42], [10.58, 3.1, 0.34], [7.23, 1.87, 5.57]]}}, "density": {"method": "The volume that VASP's r²SCAN+rVV10 gave after the learned potential's quench.", "known_error": "It was 4% from the measured density (root mean square) in 45 oxide glasses and dense films.", "g_per_cm3": 9.48}, "thermal_conductivity": {"method": "Calculated by the harmonic theory of Allen and Feldman, in r²SCAN+rVV10 without spin, by our plane-wave PAW DFT code. That relaxed the cell's atoms again at its volume, to 0.003 eV/Å, and found its force constants by perturbation theory, at 500 eV and Γ. They were interpolated to 4×4×4 wavevectors, with the long-ranged forces of the Born charges. A mode's diffusivity sums its couplings to the others by the heat flux, and we gave that sum's delta function a Gaussian's standard deviation of 1.1 meV, which is four spacings of the lower half of the modes. The modes have Bose–Einstein statistics, and the structure is frozen at every temperature. Anharmonicity, the long free paths of sound waves, any electrons' heat and a film's interfaces are left out.", "known_error": "It usually reads low, and it failed its check on films. For about 55 bulk oxide glasses at room temperature, it gave a median 0.8 of the measured value, and 0.65 to 1.1 for eight in ten. About a quarter of those were measured as diffusivities, which we multiplied by our own heat capacities. For 19 oxide and nitride films the median was 0.8 too, but that range was 0.5 to 1.6, and it predicted the changes between one laboratory's films no better than assuming none. In–Zn and In–Ga–Zn oxides read 0.45 to 0.75, and no oxide of Hf or Zr could be checked. Other temperatures are nearly unchecked, and the cold values can be much lower still, as Si₃N₄'s was at 100 K.", "at_300_k_w_per_m_k": 0.812, "along_x_y_and_z_at_300_k_w_per_m_k": [0.854, 0.807, 0.775], "by_temperature_w_per_m_k": {"100 K": 0.411, "150 K": 0.555, "200 K": 0.668, "250 K": 0.751, "300 K": 0.812, "400 K": 0.889, "500 K": 0.932, "600 K": 0.958}}, "dielectric_response": {"method": "Perturbation theory in r²SCAN+rVV10 by our DFT code, on a shifted 2×2×2 mesh, with the ions' part from the harmonic modes at Γ. One soft mode can dominate that part in a cell.", "known_error": "These weren't themselves checked against measurements. In 356 oxide cells both constants were a median 2% above those of a method in VASP, whose static constant erred by about 25% against measured oxides. That one was 1.6 to 1.8 times too high for five of nine films with much La or Zr, and only 0.4 to 0.6 of the four highest measured constants, those of Nb₂O₅, SrTa₂O₆, LaLuO₃ and a bismuth borate.", "electronic_dielectric_constant": 5.78, "static_dielectric_constant": 27.2, "mean_born_charges_e": {"Hf": 4.75, "Mg": 2.22, "N": -3.27, "O": -2.63}}, "notes_on_the_results": {"remarks": ["2 of the 6 melts showed Bragg peaks at first, and ended amorphous only when cooled again, faster."]}, "run_times": ["r²SCAN+rVV10 relaxation, perturbation theory with a field and Allen–Feldman sums in our DFT code (102 atoms): 982 s on 16 vCPUs (AMD EPYC)."]}